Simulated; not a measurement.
{"formula": "GdPuSe2", "space_group": "R-3m", "property": "relaxed structure and formation energy", "method": {"name": "r²SCAN+rVV10", "program": "dft", "known_error": "On compounds of Pa to Cm in our tests, with or without rVV10, it missed over 50 measured formation enthalpies by 0.07 to 0.08 eV per atom and 147 volumes by 2.2% on average."}, "notes": ["A learned potential took the relaxation's first steps, and DFT finished it. No distortion of lower symmetry was looked for, except any that an order of spins or orbitals brings, so the crystal may be unstable against one.", "The values with spin–orbit coupling rest on a further run, with no atom moved and the spins started along c. All the others leave it out. With Pa to Cm we haven't tested the coupling's effect on the formation energy against measurement, and it can differ much between functionals and between programs.", "The hull is built from a list of measured and predicted phases of these elements, in the same method. Most of those were relaxed by a learned potential and then loosely by DFT, which in a few left the potential's cell as it was.", "In our tests the cohesive energies of Th to Cm missed by up to 1 eV per atom.", "The density takes Pu's mass number as 244.", "The states at the Fermi level are averaged over about 0.1 eV.", "Our list of phases has no other structure of this formula, so none was compared.", "A partly filled 5f shell has several states in r²SCAN, and a calculation can end in one that is up to 0.1 eV per atom above the lowest, with another gap and another ranking of the magnetic orders. In our tests, r²SCAN's volumes for metals with moments on plutonium ran from 6% too small to 10% too large.", "The moments on plutonium are the spins alone, without the orbital moment, which opposes the spin and is usually as large or larger. The real moments on plutonium, and their order, may be quite different, and in many such metals they vanish. With five 5f electrons plutonium's real moment is about 1 μB at most, and with six it is zero, so a larger spin here doesn't mean a larger real moment.", "Plutonium has no stable isotope, so this crystal is radioactive.", "DFT can miss strong correlation in the 5f bands of plutonium, so the real states at the Fermi level may be quite different.", "r²SCAN+rVV10 can give a metal moments that are too large, or that the real one lacks, and can choose the wrong order."], "structure": {"cell": {"a": 4.072, "c": 20.699}, "sites": [["Gd", "3a", 0, 0, 0], ["Pu", "3b", 0, 0, 0.5], ["Se", "6c", 0, 0, 0.252]], "relaxed_in": "r²SCAN+rVV10", "before_relaxation": {"source": "a guess, made by putting other elements into another crystal's structure, and relaxing or resizing it with learned potentials", "space_group": "R-3m", "cell": {"a": 4.116, "c": 20.459}, "sites": [["Gd", "3a", 0, 0, 0], ["Pu", "3b", 0, 0, 0.5], ["Se", "6c", 0, 0, 0.2515]]}}, "values": {"formation_energy_eV_per_atom": -2.007, "energy_above_hull_meV_per_atom": 0, "cohesive_energy_eV_per_atom": 5.36, "band_gap_eV": 0.0, "states_at_fermi_level_per_eV_per_atom": 0.96, "unenhanced_sommerfeld_coefficient_mJ_per_K2_per_mol_of_atoms": 2.27, "density_g_per_cm3": 9.37, "volume_Å3_per_atom": 24.77, "magnetic_order": "ferrimagnetic", "kind_of_order_is_decided_in_this_method": true, "net_moment_μB_per_formula_unit": 1.38, "formation_energy_with_spin_orbit_eV_per_atom": -1.973, "band_gap_with_spin_orbit_eV": 0.0, "states_at_fermi_level_with_spin_orbit_per_eV_per_atom": 1.0, "dimensions_of_bonding": 3, "is_polar": false, "nearest_neighbours_Å": {"Gd–Se": 2.89, "Pu–Se": 2.94}, "neighbours": {"Gd": "6 Se at 2.89 Å [GdSe₆ octahedron]", "Pu": "6 Se at 2.94 Å [PuSe₆ octahedron]", "Se": "3 Gd at 2.89 Å and 3 Pu at 2.94 Å"}, "lowest_mixture_of_other_formulas": [{"formula": "Gd3Pu5Se8", "space_group": "R-3m", "share_of_atoms": 0.571, "formation_energy_eV_per_atom": -1.979, "structure_is_by_analogy": true}, {"formula": "Gd2PuSe3", "space_group": "Immm", "share_of_atoms": 0.429, "formation_energy_eV_per_atom": -2.032, "structure_is_by_analogy": true}], "energy_above_that_mixture_meV_per_atom": -6}, "notes_on_the_results": {"notes": ["Through its 6 Se, Gd shares edges with 6 Gd and 6 Pu, and corners with 6 Pu. Through its 6 Se, Pu shares edges with 6 Gd and 6 Pu, and corners with 6 Gd.", "The formation energy is relative to ferromagnetic hcp Gd, distorted δ-Pu (not its usual form, antiferromagnetic in r²SCAN+rVV10, unlike the real metal) and trigonal Se.", "The relaxed crystal is itself among the listed phases, one built by analogy with a form of YPuSe₂."]}, "run_times": {"relaxation_and_ground_state": ["The learned potential PET-OMat, first guess at the structure, which DFT may not use (4 atoms): 11 s on 4 vCPUs (AMD EPYC).", "r²SCAN+rVV10 single point, 5 runs (spin-polarised): from 49 s (4 atoms, 500 k-points, light settings) to 5.7 min (4 atoms, 512 k-points, light settings) on 4 vCPUs (Intel Xeon), summing to 11 min.", "r²SCAN+rVV10 single point, 4 runs (spin-polarised, light settings): from 43 s (8 atoms, 250 k-points) to 96 s (16 atoms, 128 k-points) on 16 vCPUs, summing to 4.3 min.", "r²SCAN+rVV10 relaxation, 4 runs (4 atoms, spin-polarised): from 62 s (400 k-points, 5 steps) to 4.8 min (2,048 k-points, 6 steps) on 16 vCPUs (Intel Xeon), summing to 9.6 min.", "r²SCAN+rVV10 single point with band energies (4 atoms, 2,048 k-points, bands at 213 k-points, spin-polarised): 74 s on 16 vCPUs (Intel Xeon).", "r²SCAN+rVV10 single point with density of states (4 atoms, 1,372 k-points, spin-polarised): 85 s on 16 vCPUs (Intel Xeon).", "r²SCAN+rVV10+SOC single point with density of states (4 atoms, 1,372 k-points): 2.8 min on 16 vCPUs (Intel Xeon).", "Together these used 5.9 vCPU-hours."]}}